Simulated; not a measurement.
{"material": "amorphous SiO₂/largely crystalline HfO₂ with an oxide layer of 50% Ga and 50% Tc", "family": "dipole layers between amorphous silica and largely crystalline hafnia", "design": {"dopant": "Ga", "codopant": "Tc", "share": 50}, "added_cations_1e14_per_cm2": {"Ga": 3.63, "Tc": 3.63}, "method": "Learned potentials made this structure. NEP89 quenched the two films, and PET-MAD relaxed them, and then, with every mass set to 25 u, melted the middle of the stack at 5000 K, held it at 3200 K for 4.5 ps, cooled it to 1400 K in 9 ps and then to 100 K, and relaxed it. r²SCAN at 500 eV (PAW, Γ point, dipole correction) then relaxed it for up to 12 steps, towards 0.12 eV/Å. Atoms tagged 0 stayed where the potentials put them, and those tagged 2 moved as one body. The undoped stacks' and crystalline oxides' values were calculated beforehand in the DFT code, with the same PAW files. A threshold shift is the vacuum step of a blank, which is the same stack with a layer of HfO₂, less this stack's. In trials with Tc alone, no chain of bonds joined the silica to the hafnia in 8 of 11 cells. The shift of such a cell is that of two separate faces with the oxide between them, and not of a bonded gate stack.", "check_against_measurements": "This method missed its check: for six elements, differences between mean shifts were 0.32 V off, where 0.25 was allowed and predicting no change gives 0.44. That supports a large change's direction, and not its size. The other quantities are unchecked. No measured shift was compared for Ga. No measured shift was compared for Tc.", "limits": "There is no silicon channel, gate metal or fixed charge, and the layer was put at the interface by hand. The potentials have no explicit long-range electrostatics. PET-MAD's energies favour large dipoles more than r²SCAN's do, so it probably exaggerates differences between layers. The slab's free faces can set its gap. The melt's height is fixed by an assumed volume for each oxide, which the added thickness mostly repeats.", "note": "This is one small glass. Its step scatters from glass to glass by 0.6 to 1.2 V, depending on the layer, so only the mean of many is a prediction. A state's shares are as the DFT code divides it among the atoms, and another division would give other shares.", "zero_of_the_shifts": "The blank only adds HfO₂ to HfO₂, which should shift nothing, yet its vacuum step lies 0.26 ± 0.05 V from that of the stack with no layer, for an unknown cause. So the zero of these shifts is unsure by about that much, and those from the blank were mostly more negative than the measured ones. This layer's mean shift is negative from the blank and positive from the stack with no layer, so the calculation doesn't show which way it moves a threshold.", "threshold_shift_of_all_cells_V": {"mean": -0.066, "standard_error": 0.079, "cells": 108, "mean_from_the_stack_with_no_layer": 0.228}, "r2SCAN": {"vacuum_step_hafnia_less_silica_eV": -1.732, "slab_gap_eV": 1.251, "highest_filled_state_shares": {"Si": 0.0, "O": 0.94, "Hf": 0.05, "Ga": 0.0, "Tc": 0.0}, "lowest_empty_state_shares": {"Si": 0.0, "O": 0.49, "Hf": 0.02, "Ga": 0.02, "Tc": 0.48}, "threshold_shift_V": -0.2, "largest_force_left_eV_per_angstrom": 0.094, "dopants": {"Ga": {"effective_coordination_number": 3.61, "oxygen_bond_angstrom": 1.806, "share_of_its_oxygens_on_Si": 0.53, "share_of_its_oxygens_on_Hf": 0.13}, "Tc": {"effective_coordination_number": 3.93, "oxygen_bond_angstrom": 1.711, "share_of_its_oxygens_on_Si": 0.0, "share_of_its_oxygens_on_Hf": 0.31}}, "Si_O_Si_bridges": 44, "oxygens_on_one_Si": 8, "O_O_bonds": 0}, "structure_from_the_learned_potentials": {"cell_angstrom": [10.5, 10.5, 31.0], "elements": "Si O O O O Si Si O O O Si O Si O O Si Si O Si Si O O O O O O O Si O O Si O O O O O O O Si O Si Si O O Si O Si O O O O Si O O O O Si O O O Si O O Si O O Si O O Si Si Si O Hf Hf O O O O O O O O Hf O Hf O O O O O Hf O Hf O Hf O O O O O Hf Hf O O Hf Hf O O O O O Hf Hf O O O O Hf Hf O O O O Hf Hf O O O O Hf Hf O O Hf Hf O Hf Hf O O O Hf O O O O O O O O Ga O O O O O Ga O Ga Tc Tc Tc O O O Ga O O Tc O O", "tags": "0000010110110111001010101011001011000011011001010110110111100001101001002212221211111122212121211221211122121112221111221221121112222221122122111111111111111111111111111111", "positions_angstrom": [[2.89, 8.423, 6.068], [7.888, 6.806, 6.416], [8.286, 2.009, 7.395], [9.665, 8.575, 5.92], [4.387, 8.602, 5.493], [9.147, 2.781, 11.619], [6.776, 9.222, 8.95], [4.268, 3.632, 9.868], [2.333, 3.643, 14.031], [8.072, 8.752, 8.086], [1.266, 8.809, 11.516], [9.498, 6.197, 13.625], [1.938, 3.24, 7.135], [7.207, 0.006, 9.833], [7.794, 8.021, 12.78], [8.428, 5.316, 10.106], [1.843, 8.073, 8.609], [3.144, 2.26, 6.656], [9.192, 7.25, 12.435], [1.388, 6.0, 6.61], [5.884, 1.916, 10.874], [4.971, 0.527, 5.903], [2.583, 8.611, 12.473], [1.742, 9.541, 5.711], [6.858, 5.359, 10.518], [8.966, 5.626, 8.604], [9.144, 6.422, 11.046], [8.98, 4.748, 14.125], [0.643, 9.047, 8.068], [0.4, 2.81, 6.831], [0.754, 1.21, 10.292], [2.182, 4.626, 6.372], [5.12, 7.909, 13.066], [9.026, 3.632, 12.961], [7.006, 9.18, 5.658], [5.868, 2.868, 6.347], [1.496, 6.551, 8.141], [10.315, 5.756, 6.312], [3.67, 7.386, 12.484], [6.31, 8.16, 10.019], [8.16, 8.385, 6.491], [6.903, 0.707, 11.261], [8.224, 1.465, 11.779], [10.125, 0.452, 6.44], [8.85, 5.644, 6.981], [2.323, 1.686, 10.275], [0.329, 9.528, 6.53], [1.788, 8.043, 10.187], [4.987, 1.571, 8.407], [8.848, 3.774, 10.385], [3.027, 6.11, 13.288], [9.874, 1.693, 7.412], [0.811, 10.255, 10.974], [6.375, 10.197, 12.423], [2.157, 7.042, 5.633], [4.695, 4.106, 12.893], [6.47, 8.826, 13.333], [2.398, 4.149, 11.465], [10.468, 8.231, 12.281], [5.635, 9.435, 7.823], [4.702, 1.822, 6.814], [6.578, 3.609, 8.709], [3.113, 8.473, 7.685], [3.103, 4.502, 12.913], [0.126, 2.221, 11.382], [1.97, 3.516, 8.72], [2.717, 3.274, 10.135], [10.328, 1.296, 8.897], [8.047, 4.34, 6.517], [5.492, 2.668, 9.501], [7.188, 3.207, 7.239], [5.518, 9.542, 6.209], [3.426, 2.124, 23.68], [10.426, 0.653, 25.073], [7.876, 6.603, 18.463], [6.922, 2.123, 23.684], [5.171, 4.611, 25.449], [5.177, 7.052, 25.5], [4.82, 4.6, 15.736], [5.178, 9.86, 25.446], [1.325, 5.94, 21.178], [0.755, 7.132, 15.696], [8.629, 2.782, 21.507], [1.962, 9.623, 20.155], [9.36, 7.355, 19.461], [3.4, 6.828, 21.528], [10.423, 4.651, 23.492], [10.42, 7.375, 23.687], [10.431, 9.902, 23.488], [8.477, 8.189, 21.925], [1.679, 9.857, 25.444], [6.77, 1.35, 21.586], [3.423, 4.652, 23.494], [3.389, 1.687, 21.265], [10.424, 2.126, 23.686], [5.343, 3.943, 20.079], [1.732, 8.288, 21.841], [3.424, 7.372, 23.69], [8.672, 4.611, 25.448], [9.049, 1.07, 18.806], [6.928, 7.37, 23.681], [0.171, 4.295, 21.329], [10.268, 7.465, 21.257], [8.979, 5.75, 21.54], [1.678, 1.799, 25.496], [3.427, 0.653, 25.071], [5.194, 9.302, 20.044], [8.67, 7.055, 25.507], [3.66, 0.142, 19.711], [6.708, 7.471, 19.879], [1.441, 10.125, 18.065], [3.43, 9.897, 23.489], [6.924, 5.905, 25.077], [8.672, 3.241, 23.975], [3.455, 8.031, 19.983], [10.22, 3.913, 19.471], [3.688, 2.989, 19.796], [1.221, 1.934, 16.244], [6.923, 0.655, 25.075], [8.674, 8.491, 23.972], [5.158, 8.078, 21.901], [1.672, 4.607, 25.448], [8.678, 9.864, 25.44], [7.26, 4.816, 19.328], [8.748, 9.69, 19.259], [1.674, 8.488, 23.972], [6.398, 2.356, 14.798], [1.722, 3.198, 21.882], [1.474, 9.823, 15.296], [5.172, 1.804, 25.502], [5.173, 3.243, 23.975], [5.177, 8.489, 23.973], [1.668, 7.05, 25.502], [6.925, 9.901, 23.491], [10.419, 5.903, 25.078], [7.085, 6.611, 21.627], [5.082, 5.618, 21.225], [1.675, 3.241, 23.972], [3.421, 5.903, 25.08], [1.709, 4.715, 16.784], [8.672, 1.804, 25.502], [6.925, 4.648, 23.493], [8.534, 2.92, 19.395], [7.178, 10.186, 20.376], [9.438, 5.818, 17.315], [5.312, 2.959, 21.893], [6.337, 6.671, 16.875], [1.771, 0.604, 21.344], [5.351, 9.078, 18.088], [6.729, 0.591, 16.939], [10.431, 9.352, 20.27], [6.5, 9.132, 16.721], [1.27, 6.981, 18.328], [6.544, 9.123, 14.912], [3.998, 6.744, 11.024], [7.864, 3.106, 17.191], [9.993, 4.21, 15.26], [5.885, 4.088, 14.199], [3.612, 7.054, 16.404], [1.175, 3.568, 15.361], [7.512, 1.846, 16.064], [4.744, 5.922, 16.88], [0.646, 6.127, 17.021], [4.459, 5.299, 18.457], [8.91, 1.256, 15.362], [7.424, 4.917, 14.565], [5.665, 6.621, 10.523], [3.613, 0.463, 16.474], [8.07, 8.642, 17.616], [1.946, 0.337, 16.539], [5.059, 0.444, 21.626], [6.572, 2.301, 19.807]]}, "structure_after_r2SCAN": {"cell_angstrom": [10.5, 10.5, 31.0], "elements": "Si O O O O Si Si O O O Si O Si O O Si Si O Si Si O O O O O O O Si O O Si O O O O O O O Si O Si Si O O Si O Si O O O O Si O O O O Si O O O Si O O Si O O Si O O Si Si Si O Hf Hf O O O O O O O O Hf O Hf O O O O O Hf O Hf O Hf O O O O O Hf Hf O O Hf Hf O O O O O Hf Hf O O O O Hf Hf O O O O Hf Hf O O O O Hf Hf O O Hf Hf O Hf Hf O O O Hf O O O O O O O O Ga O O O O O Ga O Ga Tc Tc Tc O O O Ga O O Tc O O", "tags": "0000010110110111001010101011001011000011011001010110110111100001101001002212221211111122212121211221211122121112221111221221121112222221122122111111111111111111111111111111", "positions_angstrom": [[2.89, 8.423, 6.068], [7.888, 6.806, 6.416], [8.286, 2.009, 7.395], [9.665, 8.575, 5.92], [4.387, 8.602, 5.493], [9.134, 2.802, 11.591], [6.776, 9.222, 8.95], [4.264, 3.653, 9.875], [2.122, 3.814, 13.975], [8.072, 8.752, 8.086], [1.289, 8.855, 11.495], [9.559, 6.247, 13.611], [1.938, 3.24, 7.135], [7.207, 0.029, 9.796], [7.828, 8.055, 12.733], [8.433, 5.314, 10.1], [1.843, 8.073, 8.609], [3.144, 2.26, 6.656], [9.225, 7.282, 12.402], [1.388, 6.0, 6.61], [5.88, 1.942, 10.864], [4.971, 0.527, 5.903], [2.63, 8.694, 12.425], [1.742, 9.541, 5.711], [6.866, 5.363, 10.536], [8.966, 5.626, 8.604], [9.16, 6.408, 11.048], [8.867, 4.844, 14.031], [0.643, 9.047, 8.068], [0.4, 2.81, 6.831], [0.752, 1.244, 10.292], [2.182, 4.626, 6.372], [5.155, 7.898, 12.996], [8.952, 3.709, 12.891], [7.006, 9.18, 5.658], [5.868, 2.868, 6.347], [1.496, 6.551, 8.141], [10.315, 5.756, 6.312], [3.681, 7.441, 12.417], [6.328, 8.162, 10.028], [8.16, 8.385, 6.491], [6.906, 0.734, 11.216], [8.222, 1.48, 11.759], [10.125, 0.452, 6.44], [8.85, 5.644, 6.981], [2.323, 1.724, 10.306], [0.329, 9.528, 6.53], [1.79, 8.055, 10.185], [4.987, 1.571, 8.407], [8.849, 3.767, 10.335], [2.991, 6.201, 13.233], [9.874, 1.693, 7.412], [0.815, 10.287, 10.959], [6.358, 10.21, 12.344], [2.157, 7.042, 5.633], [4.545, 4.11, 12.843], [6.485, 8.85, 13.246], [2.322, 4.239, 11.4], [10.498, 8.257, 12.252], [5.635, 9.435, 7.823], [4.702, 1.822, 6.814], [6.578, 3.609, 8.709], [3.113, 8.473, 7.685], [2.98, 4.592, 12.861], [0.119, 2.248, 11.388], [1.97, 3.516, 8.72], [2.708, 3.307, 10.132], [10.328, 1.296, 8.897], [8.047, 4.34, 6.517], [5.478, 2.683, 9.49], [7.188, 3.207, 7.239], [5.518, 9.542, 6.209], [3.294, 2.534, 23.433], [10.294, 1.064, 24.826], [7.966, 6.826, 18.262], [6.79, 2.534, 23.438], [5.039, 5.021, 25.203], [5.045, 7.462, 25.254], [4.819, 4.798, 15.627], [5.046, 10.271, 25.2], [1.234, 6.287, 20.954], [0.855, 8.048, 15.251], [8.482, 3.124, 21.308], [1.812, 9.988, 19.891], [9.468, 7.478, 19.251], [3.286, 7.194, 21.3], [10.291, 5.062, 23.246], [10.288, 7.785, 23.441], [10.299, 10.313, 23.242], [8.376, 8.604, 21.636], [1.546, 10.268, 25.197], [6.578, 1.696, 21.407], [3.291, 5.062, 23.248], [3.2, 2.1, 21.008], [10.292, 2.536, 23.44], [5.246, 4.298, 19.828], [1.622, 8.66, 21.612], [3.292, 7.783, 23.444], [8.54, 5.021, 25.202], [8.845, 1.263, 18.722], [6.796, 7.781, 23.435], [0.032, 4.673, 21.074], [10.198, 7.813, 21.086], [8.824, 6.107, 21.362], [1.546, 2.21, 25.25], [3.295, 1.064, 24.825], [5.006, 9.7, 19.823], [8.538, 7.466, 25.261], [3.52, 0.529, 19.456], [6.82, 7.776, 19.622], [1.307, 10.577, 17.842], [3.298, 10.308, 23.243], [6.792, 6.315, 24.83], [8.54, 3.651, 23.728], [3.314, 8.398, 19.764], [10.032, 4.264, 19.237], [3.578, 3.385, 19.526], [1.295, 2.632, 16.54], [6.791, 1.066, 24.829], [8.542, 8.901, 23.726], [5.055, 8.46, 21.641], [1.54, 5.018, 25.202], [8.546, 10.274, 25.194], [7.175, 5.069, 18.996], [8.525, 9.893, 19.218], [1.541, 8.899, 23.726], [6.511, 2.517, 14.564], [1.588, 3.573, 21.628], [1.332, 10.758, 15.049], [5.04, 2.214, 25.256], [5.041, 3.653, 23.728], [5.045, 8.899, 23.727], [1.536, 7.46, 25.256], [6.792, 10.311, 23.245], [10.287, 6.314, 24.832], [6.964, 6.979, 21.421], [4.994, 6.012, 20.948], [1.543, 3.652, 23.726], [3.289, 6.313, 24.833], [1.591, 5.512, 16.299], [8.54, 2.214, 25.255], [6.793, 5.059, 23.247], [8.402, 3.162, 19.219], [6.927, 10.527, 20.226], [9.485, 6.606, 16.721], [5.172, 3.375, 21.653], [6.371, 6.89, 16.672], [1.597, 0.988, 21.05], [5.251, 9.309, 17.908], [6.602, 0.797, 16.725], [10.314, 9.633, 20.046], [6.458, 9.32, 16.594], [1.272, 7.766, 17.923], [6.542, 9.206, 14.807], [3.993, 6.773, 10.967], [7.801, 3.262, 17.019], [9.703, 4.217, 15.259], [5.815, 4.205, 14.052], [3.717, 7.358, 16.052], [0.985, 4.007, 15.318], [7.524, 1.983, 15.904], [4.769, 6.212, 16.647], [0.674, 7.011, 16.544], [4.336, 5.703, 18.222], [8.933, 1.3, 15.334], [7.3, 5.153, 14.309], [5.671, 6.622, 10.508], [3.569, 0.966, 16.388], [8.032, 8.92, 17.496], [1.897, 0.965, 16.454], [4.844, 0.861, 21.438], [6.43, 2.622, 19.601]]}, "run_times": ["melt and quench of 2 cells with the learned potential PET-MAD, 64 runs (172 atoms): 3,094 to 6,171 s each on 4 vCPUs (AMD EPYC, Intel Xeon).", "r²SCAN relaxation, 128 runs (172 atoms): 133 to 1,219 s each on 16 vCPUs (AMD EPYC, Intel Xeon).", "HSE06 single point, 4 runs (172 atoms): 680 to 1,584 s each on 16 vCPUs (AMD EPYC, Intel Xeon)."]}